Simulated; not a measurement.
{"formula": "La3Co2Al3", "space_group": "C2/m", "property": "surface energy and work function", "of": {"face": "(0 0 1)", "terminations": ["Al, with La at 0.28 Å beneath it as cut", "La, with Co at 1.82 Å beneath it as cut"]}, "method": {"name": "r²SCAN on a slab", "program": "dft", "known_error": "In our r²SCAN tests, work functions were 0.2 eV too low on average and up to 0.7 (37 faces of 16 crystals), and five elements' mean surface energies within 21% of measurement; compounds' are untested."}, "notes": ["The slab has no spin, so any moment that Co would take up at the face is left out.", "The surface stress is rough: in our test on one face of a metal, it went from 0.8 to 1.9 N/m with the mesh and the thickness.", "The cut breaks 22.0 La–Al (3.35 to 3.47 Å), 11.0 La–La (3.51 to 3.67 Å), 5.5 La–Co (2.63 Å) and 2.7 Al–Al (3.23 Å) bonds per nm², for the two new faces together.", "The slab's two sides differ, so its energy and stress are their means, and any pair of numbers is in the order of the terminations.", "The slab is bare and stoichiometric. A learned potential (PET-OMat) chose its cut and starting positions, from which r²SCAN relaxed it, with its middle held. A reconstruction may have been missed, and no other thickness was tried.", "The remaining notes are on the crystal's structure and ground state.", "r²SCAN puts the magnetic metals Cr, Fe and Co too low in energy beside many of their compounds, so one that has been made can seem unstable, most of all where that element is among its competing phases."], "structure": {"cell": {"a": 16.234, "b": 4.485, "c": 4.967, "beta": 99.83}, "sites": [["La", "2a", 0, 0, 0], ["La", "4i", 0.1651, 0, 0.5571], ["Co", "4i", 0.2081, 0, 0.0708], ["Al", "2d", 0, 0.5, 0.5], ["Al", "4i", 0.3526, 0, 0.9735]], "relaxed_in": "r²SCAN", "starting_structure": "a calculated one from the Open Quantum Materials Database", "slab": {"atoms": 24, "thickness_A": 14.7, "surface_cell": {"a": 4.49, "b": 8.42, "gamma": 74.6}}}, "values": {"mean_surface_energy_J_per_m2": 1.0, "work_function_eV": [3.29, 2.25], "mean_tensile_surface_stress_averaged_over_directions_N_per_m": 0.9, "outer_atoms_move_out_from_slab_middle_A": [{"Al": -0.18}, {"La": -0.22}]}, "ground_state": {"method": "r²SCAN", "program": "dft", "energy_above_hull_meV_per_atom": 60, "magnetic_order": "none"}, "notes_on_the_results": {"notes": ["Another cut of this face gives 0.96 J/m²."]}, "run_times": {"this_property": ["The learned potential PET-OMat, first guess at the structure, which DFT may not use (8 atoms): 6 s on 4 vCPUs (AMD EPYC).", "The learned potential PET-OMat, screening and relaxations of candidate slabs, 3 runs (at most 112 atoms): from 38 s (1 face) to 4.7 min (16 faces) on 16 vCPUs, summing to 6.0 min.", "r²SCAN relaxation in a fixed cell (16 atoms, 72 k-points, cell with vacuum, 5 steps): 1.9 min on 4 vCPUs (Intel Xeon 6975P-C).", "r²SCAN relaxation in a fixed cell, 4 runs (cell with vacuum): from 89 s (24 atoms, 36 k-points, 7 steps) to 5.4 min (48 atoms, 25 k-points, 6 steps) on 16 vCPUs (Intel Xeon), summing to 13 min.", "r²SCAN single point, 2 runs: 2.7 min (16 atoms, 143 k-points, cell with vacuum) and 3.1 min (8 atoms, 1,287 k-points) on 4 vCPUs (Intel Xeon).", "r²SCAN single point, 7 runs: from 45 s (8 atoms, 1,274 k-points) to 4.0 min (48 atoms, 49 k-points, cell with vacuum) on 16 vCPUs (Intel Xeon), summing to 13 min.", "r²SCAN single point (16 atoms, 686 k-points): 5 s on one H100 GPU.", "Together these used 9.3 vCPU-hours and 5 s of an H100.", "These runs were for 5 cuts of its faces together."]}}